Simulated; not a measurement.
{"formula": "NaSr2WO6", "space_group": "P2_1/c", "property": "band gap", "method": {"name": "HSE06, without phonons or spin–orbit coupling", "program": "dft", "known_error": "We have no test on such magnets, and in our tests on 44 magnetic insulators of 3d metals HSE06 missed the measured gap by 0.7 eV on average."}, "notes": ["The least direct gap is taken within one spin.", "HSE06's band edges were sought on its k-mesh, at points where the ground state's bands lie at or near their edges, and where its own levels pointed to a narrower gap. So a place that symmetry doesn't fix is usually taken from those bands, and is only rough.", "HSE06 with spin–orbit coupling isn't set up here for magnets.", "Spin–orbit coupling, which is left out, may change this gap.", "Coordinates of k are in the reciprocal axes of the conventional cell.", "The remaining notes are on the crystal's structure and ground state.", "Without a U, r²SCAN can turn an insulating oxide or halide with moments into a metal.", "r²SCAN can give a metal moments that are too large, or that the real one lacks, and can choose the wrong order."], "caution": "The crystal's structure or ground state is in some doubt; see the notes after the results.", "values": {"band_gap_eV": 0.84, "gap_type": "indirect, but nearly direct", "valence_top_at": "near k = (0.35, 0, −0.58)", "conduction_bottom_at": "Γ", "least_direct_gap_eV": 0.86, "least_direct_gap_at": "Γ", "band_gap_with_spin_orbit_eV": null, "sizes_of_the_largest_moments_within_atomic_spheres_μB": {"O": 0.26}}, "structure": {"cell": {"a": 5.73, "b": 5.989, "c": 9.822, "beta": 124.43}, "sites": [["Na", "2a", 0, 0, 0], ["Sr", "4e", 0.2272, 0.0583, 0.7444], ["W", "2d", 0.5, 0, 0.5], ["O", "4e", 0.1898, 0.1781, 0.4594], ["O", "4e", 0.2716, 0.7354, 0.4468], ["O", "4e", 0.3675, 0.0329, 0.2735]], "relaxed_in": "r²SCAN", "starting_structure": "a calculated one from the Alexandria database"}, "ground_state": {"method": "r²SCAN", "program": "dft", "energy_above_hull_meV_per_atom": 81, "band_gap_eV": 0.0, "band_gap_with_spin_orbit_eV": 0.0, "magnetic_order": "ferromagnetic", "kind_of_order_is_decided_in_this_method": false}, "notes_on_the_results": {"notes": ["Both edges belong to the minority spin.", "The structure was relaxed as a metal's, since r²SCAN leaves it no gap.", "The remaining notes are on the crystal's structure and ground state.", "The magnetic order is undecided, since the lowest states are too close to rank with confidence."]}, "run_times": {"this_property": ["HSE06 single point with band energies, 2 runs (20 atoms, 60 k-points, spin-polarised): 57 s (bands at 9 k-points) and 2.3 min (bands at 5 k-points) on 16 vCPUs.", "PBEsol+U single point (20 atoms, 12 k-points, spin-polarised): 10 s on 4 vCPUs (Intel Xeon).", "HSE06 single point (20 atoms, 60 k-points, spin-polarised): 40 s on 16 vCPUs (AMD EPYC).", "Together these used 63 vCPU-minutes."]}}